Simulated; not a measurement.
{"material": "β-Al₀.₅In₀.₂₅Ga₁.₂₅O₃/β-AlGaO₃ on β-Ga₂O₃(001)", "family": "junctions of β-Ga₂O₃'s alloys", "design": {"substrate": "beta-Ga2O3", "face": "001", "first": "beta-Al0.5In0.25Ga1.25O3", "second": "beta-AlGaO3"}, "junction": "β-Al₀.₅In₀.₂₅Ga₁.₂₅O₃/β-AlGaO₃ on β-Ga₂O₃(001)", "structure": "β-gallia", "substrate": "β-Ga₂O₃", "face": "(001)", "method": {"program": "dft", "version": "0.2.0 for most permittivities and relaxations of superlattices", "settings": "PAW at 520 eV. Each layer is relaxed in r²SCAN as a strained bulk crystal. Its band edges are those of a dielectric-dependent hybrid, which is PBE0 with its share of exact exchange set once to the inverse of the layer's electronic permittivity in r²SCAN. r²SCAN adds the shifts from a finer k-mesh and from spin–orbit coupling. The potentials at the atoms of an r²SCAN superlattice line up the two layers, whose middles are held while the interfaces relax, and the barriers are the mean of its two interfaces'."}, "check_against_measurements": {"summary": "The barrier for electrons was compared with 10 measured junctions of β-(Al,Ga)₂O₃ on β-Ga₂O₃ (Bhuiyan et al., 2020, 2021 and 2023; Wakabayashi et al., 2018), each a valence offset from photoemission plus measured gaps, with up to 52% Al, which was rounded to eighths. Its mean error was 0.07 eV in a value and 0.12 eV in a change between two junctions, but nine of the ten come from one laboratory and are uncertain by 0.15 to 0.2 eV, and four are on (100), which isn't offered here since its calculated value depends by up to 0.2 eV on where the alloy's cell is cut. The barrier for holes, on which the type of alignment rests, failed its check, and the face's effect, alloys with In or more Al, other substrates and the gaps are unchecked.", "properties": {"barrier for electrons": {"bar": "met", "least_change_taken_as_resolved": "0.2 eV"}}, "failed": {"barrier for holes": "an error in a change of 0.133 eV, against a bar of 0.06 and 0.125 for predicting no change"}}, "warnings": "An alloy is one small ordered cell, the interfaces are undoped, and the atoms don't vibrate. Whether a layer could be grown, or would relax its strain, separate or take another structure, is untested.", "definitions": "The barrier for electrons is the second layer's conduction edge less the first's, and that for holes is the first's valence edge less the second's. Of the four methods, the last is the result, and the only one that the check against measurements speaks of. The substrate only sets the lattice in the plane. Strain is positive under tension, against a lattice that in an alloy is interpolated linearly between calculated ones.", "barriers_from_the_first_layer_into_the_second_eV": {"r²SCAN": {"electrons": 0.645, "holes": 0.007}, "HSE06": {"electrons": 0.641, "holes": 0.032}, "dielectric-dependent hybrid": {"electrons": 0.721, "holes": 0.165}, "that hybrid with spin–orbit coupling": {"electrons": 0.72, "holes": 0.165}}, "calculated_alignment": "straddling (type I)", "layers": [{"material": "β-Al₀.₅In₀.₂₅Ga₁.₂₅O₃", "is_an_ordered_model_of_an_alloy": true, "strains_along_the_cell_vectors_in_the_plane_percent": [-0.57, -0.49], "principal_strains_in_the_plane_percent": [-0.57, -0.49], "strain_along_the_growth_percent": 0.54, "mean_bonds_A": {"In–O": 2.132, "Al–O": 1.954, "Ga–O": 1.995, "Ga–O in tetrahedra": 1.845}, "electronic_permittivity_r2scan": 3.6, "share_of_exact_exchange": 0.278, "orbitals_of_the_edges_r2scan": {"valence": {"O 2p": 0.982, "Ga 3d": 0.009}, "conduction": {"O 2s": 0.294, "O 2p": 0.065, "In 5s": 0.137, "Al 3s": 0.076, "Ga 4s": 0.414, "Ga 4p": 0.009}}, "gap_eV": {"r²SCAN": 3.051, "HSE06": 4.152, "dielectric-dependent hybrid": 5.158, "that hybrid with spin–orbit coupling": 5.159}, "structure_before_relaxing_A": {"symbols": ["O", "O", "O", "O", "O", "O", "O", "O", "O", "O", "O", "O", "In", "Al", "Ga", "Al", "Ga", "Ga", "Ga", "Ga"], "cell": [[12.254, 0.0, 0.0], [0.0, 3.039, 0.0], [-1.350097, 0.0, 5.674144]], "positions": [[1.873399, 0.0, 0.624156], [8.000399, 1.5195, 0.624156], [5.731009, 0.0, 1.458255], [11.858009, 1.5195, 1.458255], [9.544065, 0.0, 2.479601], [3.417065, 1.5195, 2.479601], [1.359837, 0.0, 3.194543], [7.486837, 1.5195, 3.194543], [5.172894, 0.0, 4.215889], [-0.954106, 1.5195, 4.215889], [9.030503, 0.0, 5.049988], [2.903503, 1.5195, 5.049988], [7.663709, 0.0, 1.781681], [1.536709, 1.5195, 1.781681], [3.240193, 0.0, 3.892463], [9.367193, 1.5195, 3.892463], [10.87437, 0.0, 1.163199], [4.74737, 1.5195, 1.163199], [0.029533, 0.0, 4.510944], [6.156533, 1.5195, 4.510944]]}, "structure_after_relaxing_A": {"symbols": ["O", "O", "O", "O", "O", "O", "O", "O", "O", "O", "O", "O", "In", "Al", "Ga", "Al", "Ga", "Ga", "Ga", "Ga"], "cell": [[12.254, 0.0, 0.0], [0.0, 3.039, 0.0], [-1.357495, 0.0, 5.686723]], "positions": [[1.833737, -0.0, 0.675448], [8.086877, 1.5195, 0.486516], [5.567085, -0.0, 1.373187], [11.932303, 1.5195, 1.487294], [9.687094, 0.0, 2.614732], [3.297608, 1.5195, 2.429981], [1.309746, -0.0, 3.155807], [7.592457, 1.5195, 3.369727], [5.117476, -0.0, 4.146553], [-0.941034, 1.5195, 4.277917], [9.189158, 0.0, 5.091398], [2.829021, 1.5195, 4.983509], [7.647793, 0.0, 1.826284], [1.483876, 1.5195, 1.797271], [3.184284, -0.0, 3.826205], [9.480741, 1.5195, 3.991919], [10.934995, -0.0, 1.208879], [4.576566, 1.5195, 1.082319], [0.049668, -0.0, 4.56058], [6.105603, 1.5195, 4.481702]]}}, {"material": "β-AlGaO₃", "is_an_ordered_model_of_an_alloy": true, "strains_along_the_cell_vectors_in_the_plane_percent": [1.85, 2.19], "principal_strains_in_the_plane_percent": [1.85, 2.19], "strain_along_the_growth_percent": -1.2, "mean_bonds_A": {"Al–O": 1.953, "Ga–O in tetrahedra": 1.854}, "electronic_permittivity_r2scan": 3.37, "share_of_exact_exchange": 0.297, "orbitals_of_the_edges_r2scan": {"valence": {"O 2p": 0.987, "Ga 3d": 0.01}, "conduction": {"O 2s": 0.306, "O 2p": 0.055, "Al 3s": 0.208, "Ga 4s": 0.427}}, "gap_eV": {"r²SCAN": 3.703, "HSE06": 4.825, "dielectric-dependent hybrid": 6.044, "that hybrid with spin–orbit coupling": 6.044}, "structure_before_relaxing_A": {"symbols": ["O", "O", "O", "O", "O", "O", "O", "O", "O", "O", "O", "O", "Al", "Al", "Al", "Al", "Ga", "Ga", "Ga", "Ga"], "cell": [[12.254, 0.0, 0.0], [0.0, 3.039, 0.0], [-1.359069, 0.0, 5.479847]], "positions": [[1.872412, 0.0, 0.602783], [7.999412, 1.5195, 0.602783], [5.728703, 0.0, 1.408321], [11.855703, 1.5195, 1.408321], [9.540145, 0.0, 2.394693], [3.413145, 1.5195, 2.394693], [1.354786, 0.0, 3.085154], [7.481786, 1.5195, 3.085154], [5.166228, 0.0, 4.071526], [-0.960772, 1.5195, 4.071526], [9.022519, 0.0, 4.877064], [2.895519, 1.5195, 4.877064], [7.660892, 0.0, 1.720672], [1.533892, 1.5195, 1.720672], [3.234039, 0.0, 3.759175], [9.361039, 1.5195, 3.759175], [10.872531, 0.0, 1.123369], [4.745531, 1.5195, 1.123369], [0.0224, 0.0, 4.356478], [6.1494, 1.5195, 4.356478]]}, "structure_after_relaxing_A": {"symbols": ["O", "O", "O", "O", "O", "O", "O", "O", "O", "O", "O", "O", "Al", "Al", "Al", "Al", "Ga", "Ga", "Ga", "Ga"], "cell": [[12.254, 0.0, 0.0], [0.0, 3.039, 0.0], [-1.439284, 0.0, 5.479322]], "positions": [[1.796307, -0.0, 0.633096], [7.923307, 1.5195, 0.633096], [5.776248, -0.0, 1.439448], [11.903248, 1.5195, 1.439448], [9.463234, 0.0, 2.381078], [3.336234, 1.5195, 2.381078], [1.351483, -0.0, 3.098244], [7.478483, 1.5195, 3.098244], [5.038468, -0.0, 4.039874], [-1.088532, 1.5195, 4.039874], [9.01841, 0.0, 4.846226], [2.89141, 1.5195, 4.846226], [7.634538, -0.0, 1.730602], [1.507538, 1.5195, 1.730602], [3.180178, 0.0, 3.74872], [9.307178, 1.5195, 3.74872], [10.885902, -0.0, 1.147825], [4.758902, 1.5195, 1.147825], [-0.071186, 0.0, 4.331497], [6.055814, 1.5195, 4.331497]]}}], "superlattice": {"thicknesses_A": {"β-Al₀.₅In₀.₂₅Ga₁.₂₅O₃": 14.2, "β-AlGaO₃": 13.7}, "atoms_held": [1, 4, 7, 10, 13, 16, 19, 21, 23, 25, 26, 28, 31, 34, 37, 39, 41, 44, 46, 48, 51, 53, 54, 56, 58, 60, 63, 66, 69, 72, 75, 78, 80, 82, 85, 88, 91, 93, 95, 98], "structure_before_relaxing_A": {"symbols": ["O", "O", "O", "O", "O", "O", "O", "O", "O", "O", "O", "O", "O", "O", "O", "O", "O", "O", "O", "O", "O", "O", "O", "O", "O", "O", "O", "O", "O", "O", "In", "In", "In", "Al", "Al", "Al", "Ga", "Ga", "Al", "Al", "Ga", "Ga", "Ga", "Ga", "Ga", "Ga", "Ga", "Ga", "Ga", "Ga", "O", "O", "O", "O", "O", "O", "O", "O", "O", "O", "O", "O", "O", "O", "O", "O", "O", "O", "O", "O", "O", "O", "O", "O", "O", "O", "O", "O", "O", "O", "Al", "Al", "Al", "Al", "Al", "Al", "Al", "Al", "Al", "Al", "Ga", "Ga", "Ga", "Ga", "Ga", "Ga", "Ga", "Ga", "Ga", "Ga"], "cell": [[12.254, 0.0, 0.0], [0.0, 3.039, 0.0], [5.262052, 0.0, 27.915112]], "positions": [[1.833737, 0.0, 0.675448], [12.730242, 0.0, 6.362171], [11.372747, 0.0, 12.048894], [8.086877, 1.5195, 0.486516], [6.729382, 1.5195, 6.173239], [5.371887, 1.5195, 11.859962], [5.567085, 0.0, 1.373187], [4.20959, 0.0, 7.05991], [2.852095, 0.0, 12.746633], [11.932303, 1.5195, 1.487294], [10.574808, 1.5195, 7.174017], [9.217313, 1.5195, 12.86074], [9.687094, 0.0, 2.614732], [8.329599, 0.0, 8.301455], [6.972104, 0.0, 13.988178], [3.297608, 1.5195, 2.429981], [1.940113, 1.5195, 8.116704], [12.836618, 1.5195, 13.803427], [1.309746, 0.0, 3.155807], [12.206251, 0.0, 8.84253], [7.592457, 1.5195, 3.369727], [6.234962, 1.5195, 9.05645], [5.117476, 0.0, 4.146553], [3.759981, 0.0, 9.833276], [11.312966, 1.5195, 4.277917], [9.955471, 1.5195, 9.96464], [9.189158, 0.0, 5.091398], [7.831663, 0.0, 10.778121], [2.829021, 1.5195, 4.983509], [13.725526, 1.5195, 10.670232], [7.647793, 0.0, 1.826284], [6.290298, 0.0, 7.513007], [4.932803, 0.0, 13.19973], [1.483876, 1.5195, 1.797271], [12.380381, 1.5195, 7.483994], [11.022886, 1.5195, 13.170717], [3.184284, 0.0, 3.826205], [1.826789, 0.0, 9.512928], [9.480741, 1.5195, 3.991919], [8.123246, 1.5195, 9.678642], [10.934995, 0.0, 1.208879], [9.5775, 0.0, 6.895602], [8.220005, 0.0, 12.582325], [4.576566, 1.5195, 1.082319], [3.219071, 1.5195, 6.769042], [14.115576, 1.5195, 12.455765], [12.303668, 0.0, 4.56058], [10.946173, 0.0, 10.247303], [6.105603, 1.5195, 4.481702], [4.748108, 1.5195, 10.168425], [9.936927, 0.0, 17.589564], [8.497643, 0.0, 23.068886], [3.809927, 1.5195, 17.589564], [14.624643, 1.5195, 23.068886], [13.916868, 0.0, 18.395916], [12.477584, 0.0, 23.875238], [7.789868, 1.5195, 18.395916], [6.350584, 1.5195, 23.875238], [5.349854, 0.0, 19.337546], [16.16457, 0.0, 24.816868], [11.476854, 1.5195, 19.337546], [10.03757, 1.5195, 24.816868], [10.931387, 0.0, 14.575391], [9.492103, 0.0, 20.054712], [8.052819, 0.0, 25.534034], [4.804387, 1.5195, 14.575391], [15.619103, 1.5195, 20.054712], [14.179819, 1.5195, 25.534034], [14.618372, 0.0, 15.517021], [13.179088, 0.0, 20.996342], [11.739804, 0.0, 26.475665], [8.491372, 1.5195, 15.517021], [7.052088, 1.5195, 20.996342], [5.612804, 1.5195, 26.475665], [6.344314, 0.0, 16.323373], [4.90503, 0.0, 21.802694], [15.719746, 0.0, 27.282016], [12.471314, 1.5195, 16.323373], [11.03203, 1.5195, 21.802694], [9.592746, 1.5195, 27.282016], [15.775158, 0.0, 18.687071], [14.335874, 0.0, 24.166392], [9.648158, 1.5195, 18.687071], [8.208874, 1.5195, 24.166392], [12.760082, 0.0, 15.225866], [11.320798, 0.0, 20.705188], [9.881514, 0.0, 26.18451], [6.633082, 1.5195, 15.225866], [5.193798, 1.5195, 20.705188], [16.008514, 1.5195, 26.18451], [6.772522, 0.0, 18.104294], [5.333238, 0.0, 23.583616], [12.899522, 1.5195, 18.104294], [11.460238, 1.5195, 23.583616], [9.508718, 0.0, 15.808644], [8.069434, 0.0, 21.287966], [6.63015, 0.0, 26.767288], [3.381718, 1.5195, 15.808644], [14.196434, 1.5195, 21.287966], [12.75715, 1.5195, 26.767288]]}, "structure_after_relaxing_A": {"symbols": ["O", "O", "O", "O", "O", "O", "O", "O", "O", "O", "O", "O", "O", "O", "O", "O", "O", "O", "O", "O", "O", "O", "O", "O", "O", "O", "O", "O", "O", "O", "In", "In", "In", "Al", "Al", "Al", "Ga", "Ga", "Al", "Al", "Ga", "Ga", "Ga", "Ga", "Ga", "Ga", "Ga", "Ga", "Ga", "Ga", "O", "O", "O", "O", "O", "O", "O", "O", "O", "O", "O", "O", "O", "O", "O", "O", "O", "O", "O", "O", "O", "O", "O", "O", "O", "O", "O", "O", "O", "O", "Al", "Al", "Al", "Al", "Al", "Al", "Al", "Al", "Al", "Al", "Ga", "Ga", "Ga", "Ga", "Ga", "Ga", "Ga", "Ga", "Ga", "Ga"], "cell": [[12.254, 0.0, 0.0], [0.0, 3.039, 0.0], [5.262052, 0.0, 27.915112]], "positions": [[1.821996, -0.0, 0.686796], [12.730242, 0.0, 6.362171], [11.395606, 0.0, 12.046109], [8.115085, 1.5195, 0.471762], [6.729382, 1.5195, 6.173239], [5.35838, 1.5195, 11.844314], [5.574126, 0.0, 1.435309], [4.20959, 0.0, 7.05991], [2.814694, -0.0, 12.712427], [11.927825, 1.5195, 1.479362], [10.574808, 1.5195, 7.174017], [9.239586, 1.5195, 12.858532], [9.68821, 0.0, 2.619275], [8.329599, 0.0, 8.301455], [6.933986, -0.0, 13.914635], [3.293808, 1.5195, 2.435673], [1.940113, 1.5195, 8.116704], [12.84018, 1.5195, 13.840305], [1.306362, -0.0, 3.158127], [12.206251, 0.0, 8.84253], [7.593121, 1.5195, 3.36644], [6.234962, 1.5195, 9.05645], [5.111659, -0.0, 4.169084], [3.759981, 0.0, 9.833276], [11.312373, 1.5195, 4.277937], [9.955471, 1.5195, 9.96464], [9.189158, 0.0, 5.091398], [7.834965, 0.0, 10.771414], [2.829021, 1.5195, 4.983509], [13.706271, 1.5195, 10.662549], [7.659189, 0.0, 1.81052], [6.290298, 0.0, 7.513007], [4.87824, -0.0, 13.162359], [1.479207, 1.5195, 1.810492], [12.380381, 1.5195, 7.483994], [11.052629, 1.5195, 13.167131], [3.187633, 0.0, 3.829391], [1.826789, 0.0, 9.512928], [9.475669, 1.5195, 3.9921], [8.123246, 1.5195, 9.678642], [10.926458, -0.0, 1.212317], [9.5775, 0.0, 6.895602], [8.230426, 0.0, 12.5628], [4.597821, 1.5195, 1.109608], [3.219071, 1.5195, 6.769042], [14.076689, 1.5195, 12.451247], [12.303668, 0.0, 4.56058], [10.950608, 0.0, 10.241653], [6.105603, 1.5195, 4.481702], [4.744046, 1.5195, 10.153672], [9.957332, 0.0, 17.600513], [8.497643, 0.0, 23.068886], [3.792258, 1.5195, 17.596959], [14.624643, 1.5195, 23.068886], [13.916868, 0.0, 18.395916], [12.481183, 0.0, 23.887649], [7.789868, 1.5195, 18.395916], [6.345974, 1.5195, 23.863805], [5.349854, 0.0, 19.337546], [16.179288, 0.0, 24.834014], [11.476854, 1.5195, 19.337546], [10.029915, 1.5195, 24.803119], [10.909162, -0.0, 14.541038], [9.492103, 0.0, 20.054712], [8.034577, -0.0, 25.520477], [4.812045, 1.5195, 14.709225], [15.619103, 1.5195, 20.054712], [14.199753, 1.5195, 25.51896], [14.597129, -0.0, 15.461329], [13.179088, 0.0, 20.996342], [11.704425, -0.0, 26.474789], [8.546134, 1.5195, 15.545582], [7.052088, 1.5195, 20.996342], [5.64389, 1.5195, 26.498061], [6.396889, 0.0, 16.340309], [4.90503, 0.0, 21.802694], [15.775052, 0.0, 27.325363], [12.467877, 1.5195, 16.309176], [11.03203, 1.5195, 21.802694], [9.525084, 1.5195, 27.236628], [15.775158, 0.0, 18.687071], [14.358643, 0.0, 24.171113], [9.648158, 1.5195, 18.687071], [8.191834, 1.5195, 24.163897], [12.725656, -0.0, 15.191382], [11.320798, 0.0, 20.705188], [9.850847, -0.0, 26.155906], [6.712164, 1.5195, 15.261682], [5.193798, 1.5195, 20.705188], [16.033368, 1.5195, 26.22854], [6.780466, 0.0, 18.12041], [5.333238, 0.0, 23.583616], [12.890922, 1.5195, 18.099495], [11.460238, 1.5195, 23.583616], [9.539309, 0.0, 15.817825], [8.069434, 0.0, 21.287966], [6.650799, 0.0, 26.813443], [3.324012, 1.5195, 15.838976], [14.196434, 1.5195, 21.287966], [12.742413, 1.5195, 26.68849]]}}, "run_times": ["r²SCAN relaxation of a strained layer in the DFT code (20 atoms): 33 s on 16 vCPUs (AMD EPYC).", "r²SCAN bands and permittivity of a strained layer in the DFT code (20 atoms): 156 s on 16 vCPUs (AMD EPYC).", "r²SCAN, HSE06, dielectric-dependent hybrid and spin–orbit levels of a strained layer in the DFT code (20 atoms): 87 s on 16 vCPUs (AMD EPYC).", "r²SCAN relaxation of a strained layer in the DFT code (20 atoms): 17 s on 16 vCPUs (AMD EPYC).", "r²SCAN bands and permittivity of a strained layer in the DFT code (20 atoms): 202 s on 16 vCPUs (AMD EPYC).", "r²SCAN, HSE06, dielectric-dependent hybrid and spin–orbit levels of a strained layer in the DFT code (20 atoms): 48 s on 16 vCPUs (AMD EPYC).", "r²SCAN relaxation of the superlattice (100 atoms): 59 s on 16 vCPUs (AMD EPYC)."]}